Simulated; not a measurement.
{"formula": "YAg2Si2", "space_group": "I4/mmm", "property": "dilute substitutional solute", "of": {"solute": "Sr"}, "method": {"name": "r²SCAN supercell, relaxed in a fixed cell and corrected for its strain", "program": "dft", "known_error": "In pure non-magnetic metals, plain r²SCAN missed 22 measured heats of solution by 0.13 eV on average and up to 0.5, 32 changes of volume by 0.6 Å³ and up to 3.8, with transition metals' the worst, and 18 bindings with a vacancy by 0.07 eV and up to 0.2, and all three heats at saturation were 0.3 to 0.7 eV too high; no compound was checked."}, "notes": ["One atom of Sr took the place of one of Y or Ag or Si in a supercell of 50 atoms that repeats every 9.3 Å, and the atoms were relaxed in the fixed cell. Each of three unlike sites was calculated."], "structure": {"cell": {"a": 4.137, "c": 10.733}, "sites": [["Y", "2a", 0, 0, 0], ["Ag", "4d", 0, 0.5, 0.25], ["Si", "4e", 0, 0, 0.3937]], "relaxed_in": "r²SCAN", "starting_structure": "a calculated one from the Materials Cloud three-dimensional crystals database, as copied in the data set Massive Atomic Diversity"}, "values": {"replaces": "Y", "heat_of_solution_from_its_element_eV": -1.46, "chemical_potential_of_the_replaced_atom_for_that_heat_from_its_element_eV": -2.1, "heat_of_solution_at_saturation_eV": 0.13, "change_of_volume_Å3_per_solute_atom": 7.9}, "ground_state": {"method": "r²SCAN", "program": "dft", "energy_above_hull_meV_per_atom": 0, "magnetic_order": "none"}, "notes_on_the_results": {"notes": ["Its heat of solution on Y is −1.46 eV, counted from fcc Sr (space group Fm-3m, ferromagnetic in r²SCAN, unlike the real metal; the moments lower that metal by about 8 meV per Sr atom), so dissolving it gives off heat. That is for the growth of the host that favours the solute most, with a chemical potential, counted from the element at 0 K, of −2.10 eV for Y, in equilibrium with elemental Ag and elemental Si. The heat would be 2.29 eV on Ag and 3.14 eV on Si, in the growth that favours each. So those differences needn't be site preferences. The Sr prefers the site of Y to that of Ag by 3.83 eV where the host is grown poorest in Y, the site of Y to that of Ag by 3.59 eV where it is poorest in Ag, and the site of Y to that of Ag by 3.48 eV where it is poorest in Si. At saturation the heat on Y is 0.13 eV, with chemical potentials, counted from the elements at 0 K, of −1.60 eV for Sr and −2.10 eV for Y, in equilibrium with elemental Ag, elemental Si and solid Sr₂AgSi₃ (structure by analogy). That heat depends on how stable solid Sr₂AgSi₃ really is, for which only a predicted structure was used. The higher the heat at saturation, the less dissolves.", "With the Sr on Y, relaxing moves the nearest atoms: 8 Si by 0.05 Å outwards; 8 Ag by 0.01 Å outwards. The Sr stays on the site, and as nearest neighbours has 8 Si at 3.19 Å and 8 Ag at 3.39 Å. By the cell's stress and the host's bulk modulus, each atom of Sr would swell the crystal by 7.9 Å³, or 43% of a mean atom's volume. For the fixed cell's strain, 0.01 eV has been taken off its energy there. This state has no moments, and no run started with one on the solute.", "On Ag the Sr would change the volume by +23.9 Å³, and has 4 Si at 2.79 Å and 4 Ag at 3.01 Å. On Si it would change the volume by +30.3 Å³, ends 0.76 Å off the site, and has 4 Ag at 2.78 to 2.96 Å, 1 Si at 2.85 Å and 1 Y at 3.28 Å.", "No site between the atoms was calculated. Each cell was relaxed again after the Sr had been pushed 0.3 Å off its place, so that no symmetry could hold it. That gained no more than 0.02 eV. A lower form may still have been missed. Zero-point motion and the entropy of vibrations are left out."]}, "run_times": {"this_property": ["Choice of a supercell: 4 s on 16 vCPUs (AMD EPYC).", "r²SCAN single point, 9 runs: from 22 s (5 atoms, 1,960 k-points) to 4.5 min (50 atoms, 196 k-points) on 16 vCPUs (AMD EPYC), summing to 15 min.", "r²SCAN relaxation in a fixed cell, 9 runs (50 atoms, 18 k-points): from 23 s (5 steps) to 78 s (10 steps) on 16 vCPUs (AMD EPYC), summing to 6.7 min.", "Together these used 5.7 vCPU-hours.", "Its runs, timed or not, include those on the perfect crystal, but not any shared ones behind its elements' energies and its competing phases."]}}